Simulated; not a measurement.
{"formula": "CuInS2", "space_group": "Pna2_1", "property": "Seebeck coefficient against doping and temperature", "of": {"carriers": "electrons"}, "method": {"name": "Boltzmann equation at a constant relaxation time, on HSE06's bands with spin–orbit coupling, as our own script fitted them to its levels and r²SCAN's", "program": "The DFT code and BoltzTraP2 26.3.1", "known_error": "In our tests on 16 doped crystals with gaps under 1 eV in r²SCAN, it missed 66 measured coefficients by 20 μV/K in the median, and nine in ten by under 70."}, "notes": ["BoltzTraP2 interpolated the bands from 109 k-points that symmetry leaves distinct, and misses further points near the edges by about 1 meV.", "Each mass is that of one parabolic band with as many electrons and the same conductivity or Seebeck coefficient.", "The values without an axis are for grains of all orientations side by side.", "While one sign of carrier conducts, the coefficient depends on how the relaxation time changes with energy, and not on its length. The second set of values has scattering in proportion to the density of states, which in doped crystals missed measurements by more, nearly always falling short, and sometimes had the wrong sign.", "The highest power factor is sought among the dopings of 10¹⁷ to 10²¹ per cm³ that give the coefficient the carriers' own sign, and leave the Fermi level within 0.5 eV of the gap.", "Doping only moves the Fermi level in the static crystal's bands, which is crude at 10²¹ per cm³. Phonon drag and polarons are left out, and whether the crystal can be so doped or so heated isn't calculated.", "The remaining notes are on the crystal's structure and ground state.", "r²SCAN puts Cu's and Ag's filled d levels too high, so such a compound's gap is typically 0.6 to 1.1 eV too narrow, and can close."], "caution": "Some of these results are doubtful; see the notes after them.", "values": {"net_doping_per_cm3": [1e+18, 1e+19, 1e+20, 1e+21], "seebeck_coefficient_microvolt_per_K": {"300 K": [-254, -95, -26, null], "600 K": [-346, -165, -53, null], "900 K": [-404, -216, -79, null]}, "seebeck_coefficient_with_scattering_by_density_of_states_microvolt_per_K": {"300 K": [-202, -58, -6, null], "600 K": [-288, -112, -14, null], "900 K": [-340, -154, -25, null]}, "seebeck_coefficient_by_axis_microvolt_per_K": {"a": {"300 K": [-254, -95, -26, null], "600 K": [-345, -164, -51, null], "900 K": [-402, -214, -76, null]}, "b": {"300 K": [-254, -95, -27, null], "600 K": [-346, -165, -53, null], "900 K": [-404, -216, -79, null]}, "c": {"300 K": [-255, -96, -27, null], "600 K": [-347, -166, -54, null], "900 K": [-405, -217, -80, null]}}, "conductivity_over_relaxation_time_1e18_per_ohm_m_s": {"300 K": [0.17, 1.6, 11, null], "600 K": [0.16, 1.5, 11, null], "900 K": [0.14, 1.4, 10, null]}, "conductivity_over_relaxation_time_by_axis_1e18_per_ohm_m_s": {"a": {"300 K": [0.16, 1.5, 9.8, null], "600 K": [0.14, 1.4, 9.5, null], "900 K": [0.13, 1.2, 9.2, null]}, "b": {"300 K": [0.17, 1.5, 11, null], "600 K": [0.15, 1.4, 11, null], "900 K": [0.14, 1.3, 10, null]}, "c": {"300 K": [0.19, 1.8, 13, null], "600 K": [0.18, 1.7, 12, null], "900 K": [0.16, 1.6, 12, null]}}, "undoped_seebeck_coefficient_microvolt_per_K": {"900 K": -508}, "undoped_seebeck_coefficient_with_scattering_by_density_of_states_microvolt_per_K": {"900 K": -664}, "undoped_seebeck_coefficient_by_axis_microvolt_per_K": {"a": {"900 K": -498}, "b": {"900 K": -495}, "c": {"900 K": -527}}, "undoped_conductivity_over_relaxation_time_1e18_per_ohm_m_s": {"900 K": 0.0036}, "undoped_conductivity_over_relaxation_time_by_axis_1e18_per_ohm_m_s": {"a": {"900 K": 0.0032}, "b": {"900 K": 0.0035}, "c": {"900 K": 0.004}}, "undoped_carriers_of_each_sign_per_cm3": {"900 K": 2.1e+16}, "fermi_level_above_the_conduction_band_bottom_eV": {"300 K": [0.0, 0.1, 0.4, null], "600 K": [-0.07, 0.07, 0.39, null], "900 K": [-0.17, 0.03, 0.37, null]}, "conductivity_mass_in_electron_masses": {"300 K": [0.16, 0.18, 0.25, null], "600 K": [0.18, 0.19, 0.26, null], "900 K": [0.2, 0.2, 0.27, null]}, "seebeck_mass_in_electron_masses": {"300 K": [0.15, 0.16, 0.19, null], "600 K": [0.16, 0.16, 0.19, null], "900 K": [0.17, 0.17, 0.2, null]}, "highest_power_factor_over_relaxation_time_1e10_W_per_m_K2_s": {"300 K": 1.5, "600 K": 4.2, "900 K": 7.4}, "doping_at_that_power_factor_per_cm3": {"300 K": 5e+18, "600 K": 2e+19, "900 K": 3e+19}, "seebeck_coefficient_at_that_power_factor_microvolt_per_K": {"300 K": -133, "600 K": -137, "900 K": -136}, "gap_of_these_bands_eV": 1.21}, "structure": {"cell": {"a": 6.769, "b": 7.797, "c": 6.432}, "sites": [["Cu", "4a", 0.0839, 0.1255, 0], ["In", "4a", 0.0869, 0.624, 0.002], ["S", "4a", 0.0714, 0.1117, 0.6425], ["S", "4a", 0.0925, 0.6389, 0.6143]], "relaxed_in": "r²SCAN", "starting_structure": "a calculated one from the Open Quantum Materials Database"}, "ground_state": {"method": "r²SCAN", "program": "dft", "energy_above_hull_meV_per_atom": 0, "magnetic_order": "none"}, "notes_on_the_results": {"notes": ["The bands are r²SCAN's, corrected by a fit to HSE06's own levels at 38 k-points. Near the edges the fit misses a point that is left out of it by about 4 meV, on average.", "The bands have a gap of 1.21 eV, against a gap of 0.38 eV in r²SCAN with spin–orbit coupling.", "Within 0.3 eV of their bottom, the conduction bands have minima at Γ (one valley).", "The undoped values hang on the gap, and the coefficient above all on the assumption that electrons and holes have the same relaxation time. At 900 K they hold only for a perfect crystal, since a real one's defects can outnumber so few carriers. At 300 and 600 K the gap is too wide for the sums to give them.", "A null Seebeck coefficient at one doping is where the Fermi level would lie over 0.5 eV beyond the gap, which wasn't calculated."]}, "run_times": {"this_property": ["r²SCAN+SOC single point with band energies, 6 runs (16 atoms, 54 k-points): from 23 s (bands at 8 k-points) to 46 s (bands at 30 k-points) on 16 vCPUs (AMD EPYC), summing to 3.4 min.", "Gaussian-process model of a hybrid's correction to the bands, 3 runs: 1 to 2 s each on 4 vCPUs (Intel Xeon), summing to 4 s.", "HSE06+SOC single point with band energies, 5 runs (16 atoms, 3×3×3 k-mesh, bands at 6 k-points, light settings): 1.9 to 4.0 min each on 32 vCPUs, summing to 12 min.", "BoltzTraP2, band interpolation and Boltzmann transport (16 atoms, 18 bands, 109 irreducible k-points): 8 s on 4 vCPUs (Intel Xeon).", "BoltzTraP2, band interpolation and search for valleys (16 atoms, 18 bands, 109 irreducible k-points): 5 s on 4 vCPUs (Intel Xeon).", "Together these used 7.6 vCPU-hours."]}}